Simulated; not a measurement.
{"formula": "NaBH4", "space_group": "P4_2/nmc", "property": "Raman spectrum", "method": {"name": "harmonic modes at Γ, from force constants, Born charges and Raman tensors by perturbation theory in r²SCAN, with Placzek's formula for a powder's areas at 532 nm and 300 K, off resonance", "program": "The DFT code, with our own scripts for the modes, their symmetries and their areas", "known_error": "In our tests on 40 insulators, half of 110 measured Raman lines were met within 1.4%, and nine in ten within 7%; the line of largest area was the one that is measured strongest in 8 of 10 crystals (whose spectra we took from memory), and no efficiency was set against a measured one."}, "notes": ["Strongest means of largest area. Widths aren't calculated, and a narrow line may stand taller.", "Only a few kinds of bond are examined in naming a mode's motion, so it may also stretch others.", "The remaining notes are on the crystal's structure and ground state.", "The gap in r²SCAN is typically 20 to 30% too narrow, by our tests."], "values": {"lines_allowed_by_symmetry": 12, "strongest_line_cm-1": 2394, "strongest_line_percent_of_area": 58, "strongest_line_efficiency_1e-9_per_cm_per_sr": 330, "total_efficiency_1e-9_per_cm_per_sr": 570, "lines": [{"frequency_cm-1": 105, "symmetry": "Eg", "area_percent_of_strongest": "<1", "kinetic_energy_and_motion": "Na 98%"}, {"frequency_cm-1": 156, "symmetry": "B1g", "area_percent_of_strongest": "<1", "kinetic_energy_and_motion": "Na 95%"}, {"frequency_cm-1": 166, "symmetry": "Eg", "area_percent_of_strongest": 1, "kinetic_energy_and_motion": "B 64%, H 35%; shifts BH₄ groups"}, {"frequency_cm-1": 277, "symmetry": "B1g", "area_percent_of_strongest": "<1", "kinetic_energy_and_motion": "B 73%, H 22%; shifts BH₄ groups"}, {"frequency_cm-1": 382, "symmetry": "Eg", "area_percent_of_strongest": "<1", "kinetic_energy_and_motion": "H 89%; turns BH₄ groups"}, {"frequency_cm-1": 1144, "symmetry": "Eg", "area_percent_of_strongest": 1, "kinetic_energy_and_motion": "H 85%, B 15%; bends BH₄ groups"}, {"frequency_cm-1": 1163, "symmetry": "B1g", "area_percent_of_strongest": "<1", "kinetic_energy_and_motion": "H 86%; bends BH₄ groups"}, {"frequency_cm-1": 1289, "symmetry": "B2g", "area_percent_of_strongest": 4, "kinetic_energy_and_motion": "H 100%; bends BH₄ groups"}, {"frequency_cm-1": 1305, "symmetry": "A1g", "area_percent_of_strongest": 7, "kinetic_energy_and_motion": "H 100%; bends BH₄ groups"}, {"frequency_cm-1": 2394, "symmetry": "A1g", "area_percent_of_strongest": 100, "kinetic_energy_and_motion": "H 100%; stretches B–H symmetrically"}, {"frequency_cm-1": 2427, "symmetry": "Eg", "area_percent_of_strongest": 32, "kinetic_energy_and_motion": "H 90%; stretches B–H antisymmetrically"}, {"frequency_cm-1": 2465, "symmetry": "B1g", "area_percent_of_strongest": 26, "kinetic_energy_and_motion": "H 91%; stretches B–H antisymmetrically"}], "optical_modes_by_where_symmetry_allows_them": {"Raman": "2A1g + 4B1g + B2g + 5Eg", "infrared": "3A2u + 4Eu", "neither Raman nor infrared": "A1u + A2g + B1u + 2B2u"}, "mean_electronic_permittivity": 2.47}, "structure": {"origin_choice": 2, "cell": {"a": 4.294, "c": 5.802}, "sites": [["Na", "2a", 0.75, 0.25, 0.75], ["B", "2b", 0.75, 0.25, 0.25], ["H", "8g", 0.25, 0.5175, 0.6295]], "relaxed_in": "r²SCAN", "starting_structure": "a calculated one from the Materials Project"}, "ground_state": {"method": "r²SCAN", "program": "dft", "energy_above_hull_meV_per_atom": 0, "magnetic_order": "none"}, "notes_on_the_results": {"notes": ["In the vibration at 2394 cm⁻¹, with the largest move of an atom taken as 0.1 Å, the first-order changes of length include +0.10 Å for B–H (1.22 Å long).", "A separate calculation of its harmonic spectrum, by frozen waves, found no imaginary mode at its own wavevectors."]}, "run_times": {"this_property": ["r²SCAN DFPT Γ-point phonons, permittivity and Born charges with their ground state (12 atoms, 96 k-points, further k-points of its own for the field's response): 17 s on 4 vCPUs (Intel Xeon Platinum 8488C).", "r²SCAN DFPT Raman tensors and χ⁽²⁾ with their ground state (12 atoms, 48 k-points, 100-point k-mesh for the density and further k-points of its own for the field's response): 11 s on 16 vCPUs (Intel Xeon).", "Together these used 4.1 vCPU-minutes."]}}